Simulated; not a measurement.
{"formula": "FeCo2Ge2", "space_group": "Pmma", "property": "magnetocrystalline anisotropy and orbital moments", "method": {"name": "r²SCAN with spin–orbit coupling, in the projected form, by second variation, summed by tetrahedra, without the spins' canting", "program": "dft", "known_error": "On 20 ferromagnetic metals in our tests, given their measured structures and orders, it had the measured easy direction for 16 and the anisotropy constant within a factor of two for 10, but another order can reverse its sign. r²SCAN has no unique form for spins that can tilt. On 60 random magnets with small cells, in the DFT code but with smearing, older PAW data and coarser k-meshes, the spin–orbit part in its multicollinear form, which we trust less, differed from the projected form's by a median of 21%, and had the other sign for 6."}, "notes": ["The anisotropy field is 2K/M, the magnetic hardness is √(K/μ₀M²), and the bound on the energy product is for a coercivity as large as that field.", "The anisotropy is for 0 K, and includes the dipolar energy. We haven't tested the orbital moments against measurements.", "An element's sites are numbered as they come in the structure.", "The remaining notes are on the crystal's structure and ground state.", "r²SCAN puts the magnetic metals Cr, Fe and Co too low in energy beside many of their compounds, so one that has been made can seem unstable, most of all where that element is among its competing phases.", "r²SCAN can give a metal moments that are too large, or that the real one lacks, and can choose the wrong order."], "caution": "Some of these results are doubtful; see the notes after them.", "values": {"anisotropy_constant_MJ_per_m3": 0.4, "anisotropy_energy_meV_per_magnetic_atom": 0.078, "easy_axis": "b", "hard_axis": "a", "direction_is_clear_of_the_k_point_error": true, "anisotropy_field_T": 1.5, "magnetic_hardness_parameter": 1.04, "bound_on_the_energy_product_kJ_per_m3": 92, "spin_magnetisation_T": 0.68, "orbital_moments_μB": {"spins along b": {"Fe": 0.059, "Co1": -0.003, "Co2": 0.062}, "spins along c": {"Fe": 0.056, "Co1": 0.003, "Co2": 0.054}}}, "structure": {"cell": {"a": 4.974, "b": 3.788, "c": 6.719}, "sites": [["Fe", "2a", 0, 0, 0], ["Co", "2d", 0, 0.5, 0.5], ["Co", "2f", 0.25, 0.5, 0.165], ["Ge", "2e", 0.25, 0, 0.3828], ["Ge", "2f", 0.25, 0.5, 0.8044]], "relaxed_in": "r²SCAN", "starting_structure": "a calculated one from the Alexandria database"}, "ground_state": {"method": "r²SCAN", "program": "dft", "energy_above_hull_meV_per_atom": 110, "magnetic_order": "ferromagnetic", "kind_of_order_is_decided_in_this_method": false}, "notes_on_the_results": {"notes": ["Spin–orbit coupling is added to the collinear state by second variation. In r²SCAN the spin moments within atomic spheres are Fe 2.76, Co1 0.17, Co2 1.06, Ge1 −0.03, Ge2 −0.07 μB. The magnetic atoms are taken to be those of Fe and Co2.", "The easiest direction is b. Spins along c cost 0.078 meV per magnetic atom more, and along a, the hardest, 0.197. The barrier between the first two is K = 0.395 MJ/m³, to within about 0.098 from the k-points and how they are summed.", "In meV per magnetic atom, the energy along c less that along b is made of +0.0034 from spin–orbit coupling in second variation with smearing, +0.0388 from removing the smearing and +0.0359 from the dipolar fields between the atoms (without a sample's shape). Half the change in each element's spin–orbit energy is Fe −0.0917, Co +0.0923, Ge +0.0012. That splits what two elements cause together equally between them, and would add up to the first part if second order were exact. The shares leave out what removing the smearing adds, so they are at best a rough guide to which element causes the anisotropy.", "Orbital moments are means over a site's atoms, projected on orthogonalised (Löwdin) atomic orbitals, in second variation, and positive where parallel to the atom's spin.", "The elements' parts nearly cancel, so second variation may be far off a self-consistent result.", "The dipolar part is summed over the spin density of the run without spin–orbit coupling. It leaves out each atom's field on itself, taking an atom to be all the points that lie nearest to it. With touching spheres as the atoms, it would be +0.035 meV per magnetic atom, in place of +0.036.", "In its projected form, r²SCAN sees the spin density only along the direction that is being tested, so a tilt of the spins away from that direction has no exchange field. Symmetry lets the spins cant when they lie along some of these directions. The projected form leaves out the energy of that canting, which can exceed the whole anisotropy, and reverse its sign.", "The finest k-mesh has 9,720 points. The directions' energies are summed on it by tetrahedra, which have no smearing but converge more slowly with the k-mesh. The density, the spin and orbital moments and the elements' shares have a Gaussian smearing of 0.1 eV. The PAW data and the cutoff, of 561 eV, are the defaults of the DFT code.", "The remaining notes are on the crystal's structure and ground state.", "The magnetic order is undecided, since the lowest states are too close to rank with confidence."]}, "run_times": {"this_property": ["r²SCAN single point (10 atoms, 360 k-points, spin-polarised): 27 s on 8 vCPUs (Intel Xeon).", "NumPy and SciPy, dipolar sum over the spin density: 3 s on 8 vCPUs (Intel Xeon).", "r²SCAN single point with force-theorem magnetic anisotropy, continued from the converged state, 2 runs (10 atoms, 360 k-points, spin-polarised): 3.1 min (2,880-point k-mesh for the non-self-consistent bands) and 7.0 min (9,720-point k-mesh for the non-self-consistent bands) on 8 vCPUs (Intel Xeon).", "Together these used 85 vCPU-minutes."]}}